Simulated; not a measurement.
{"formula": "La2HfO5", "space_group": "C2/c", "property": "Seebeck coefficient against doping and temperature", "of": {"carriers": "electrons"}, "method": {"name": "Boltzmann equation at a constant relaxation time, on HSE06's bands with spin–orbit coupling, as our own script fitted them to its levels and r²SCAN's", "program": "The DFT code and BoltzTraP2 26.3.1", "known_error": "In our only tests with gaps over 1 eV in r²SCAN, on three oxides and TiCoSb, whose gaps reach 2.2 eV, it fell short of all 14 measured coefficients, typically by a third."}, "notes": ["BoltzTraP2 interpolated the bands from 190 k-points that symmetry leaves distinct, and misses further points near the edges by about 2 meV.", "Each mass is that of one parabolic band with as many electrons and the same conductivity or Seebeck coefficient.", "The values without an axis are for grains of all orientations side by side. In so low a symmetry the axes are the conductivity's principal ones, which are found anew at each doping and temperature.", "While one sign of carrier conducts, the coefficient depends on how the relaxation time changes with energy, and not on its length. The second set of values has scattering in proportion to the density of states, which in doped crystals missed measurements by more, nearly always falling short, and sometimes had the wrong sign.", "The highest power factor is sought among the dopings of 10¹⁷ to 10²¹ per cm³ that give the coefficient the carriers' own sign, and leave the Fermi level within 0.5 eV of the gap.", "Doping only moves the Fermi level in the static crystal's bands, which is crude at 10²¹ per cm³. Phonon drag and polarons are left out, and whether the crystal can be so doped or so heated isn't calculated.", "The remaining notes are on the crystal's structure and ground state.", "The gap in r²SCAN is typically 20 to 30% too narrow, by our tests."], "caution": "The crystal's structure or ground state is in some doubt; see the notes after the results.", "values": {"net_doping_per_cm3": [1e+18, 1e+19, 1e+20, 1e+21], "seebeck_coefficient_microvolt_per_K": {"300 K": [-461, -267, -102, -20], "600 K": [-552, -355, -170, -50], "900 K": [-608, -410, -220, -80]}, "seebeck_coefficient_with_scattering_by_density_of_states_microvolt_per_K": {"300 K": [-408, -217, -66, 15], "600 K": [-497, -301, -120, 12], "900 K": [-547, -349, -159, -3]}, "seebeck_coefficient_by_axis_microvolt_per_K": {"best conducting": {"300 K": [-461, -267, -101, -13], "600 K": [-549, -352, -166, -29], "900 K": [-598, -400, -208, -47]}, "second": {"300 K": [-462, -268, -104, -34], "600 K": [-558, -361, -178, -73], "900 K": [-622, -425, -237, -110]}, "third": {"300 K": [-459, -265, -101, -5], "600 K": [-552, -355, -171, -50], "900 K": [-611, -413, -224, -93]}}, "conductivity_over_relaxation_time_1e18_per_ohm_m_s": {"300 K": [0.039, 0.39, 3.7, 24], "600 K": [0.036, 0.36, 3.4, 22], "900 K": [0.032, 0.32, 3.1, 21]}, "conductivity_over_relaxation_time_by_axis_1e18_per_ohm_m_s": {"best conducting": {"300 K": [0.063, 0.63, 5.9, 33], "600 K": [0.058, 0.57, 5.4, 30], "900 K": [0.05, 0.5, 4.7, 27]}, "second": {"300 K": [0.036, 0.36, 3.5, 28], "600 K": [0.034, 0.34, 3.3, 27], "900 K": [0.032, 0.32, 3.1, 26]}, "third": {"300 K": [0.018, 0.18, 1.7, 11], "600 K": [0.017, 0.17, 1.6, 10], "900 K": [0.015, 0.15, 1.4, 9.9]}}, "fermi_level_above_the_conduction_band_bottom_eV": {"300 K": [-0.07, -0.01, 0.09, 0.37], "600 K": [-0.21, -0.08, 0.06, 0.35], "900 K": [-0.36, -0.18, 0.02, 0.33]}, "conductivity_mass_in_electron_masses": {"300 K": [0.72, 0.72, 0.76, 1.2], "600 K": [0.78, 0.78, 0.82, 1.3], "900 K": [0.87, 0.88, 0.92, 1.4]}, "seebeck_mass_in_electron_masses": {"300 K": [0.78, 0.78, 0.79, 0.67], "600 K": [0.79, 0.79, 0.8, 0.84], "900 K": [0.81, 0.81, 0.82, 0.93]}, "highest_power_factor_over_relaxation_time_1e10_W_per_m_K2_s": {"300 K": 4.0, "600 K": 10, "900 K": 17}, "doping_at_that_power_factor_per_cm3": {"300 K": 6e+19, "600 K": 1e+20, "900 K": 3e+20}, "seebeck_coefficient_at_that_power_factor_microvolt_per_K": {"300 K": -137, "600 K": -146, "900 K": -153}, "gap_of_these_bands_eV": 4.85}, "structure": {"cell": {"a": 11.718, "b": 5.624, "c": 7.889, "beta": 110.5}, "sites": [["La", "8f", 0.1712, 0.4739, 0.3325], ["Hf", "4a", 0, 0, 0], ["O", "4e", 0, 0.1319, 0.25], ["O", "8f", 0.1367, 0.2475, 0.0347], ["O", "8f", 0.1473, 0.2409, 0.6031]], "relaxed_in": "r²SCAN", "starting_structure": "a calculated one from the Alexandria database"}, "ground_state": {"method": "r²SCAN", "program": "dft", "energy_above_hull_meV_per_atom": 49, "magnetic_order": "none"}, "notes_on_the_results": {"notes": ["The bands are r²SCAN's, corrected by a fit to HSE06's own levels at 36 k-points. Near the edges the fit misses a point that is left out of it by about 4 meV, on average.", "The bands have a gap of 4.85 eV, against a gap of 3.80 eV in r²SCAN with spin–orbit coupling. HSE06 places f bands only roughly, so these results would be unreliable if the narrow f bands of La lay near a band edge, which this calculation doesn't tell.", "Within 0.3 eV of their bottom, the conduction bands have minima at Γ (one valley).", "The remaining notes are on the crystal's structure and ground state.", "Another structure of this formula, one from the Materials Project in space group Pnma, lies 22 meV per atom below the crystal."]}, "run_times": {"this_property": ["r²SCAN+SOC single point with band energies, 6 runs (16 atoms, 45 k-points): from 11 s (bands at 6 k-points) to 43 s (bands at 72 k-points) on 16 vCPUs (AMD EPYC), summing to 2.7 min.", "Gaussian-process model of a hybrid's correction to the bands, 3 runs: 1 to 2 s each on 4 vCPUs (Intel Xeon), summing to 5 s.", "HSE06+SOC single point with band energies, 2 runs (16 atoms, 15 k-points, light settings): 1.9 min (bands at 12 k-points) and 2.3 min (bands at 18 k-points) on 16 vCPUs (AMD EPYC).", "BoltzTraP2, band interpolation and Boltzmann transport (16 atoms, 13 bands, 190 irreducible k-points): 8 s on 4 vCPUs (Intel Xeon).", "BoltzTraP2, band interpolation and search for valleys (16 atoms, 13 bands, 190 irreducible k-points): 3 s on 4 vCPUs (Intel Xeon).", "Together these used 1.8 vCPU-hours."]}}